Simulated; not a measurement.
{"formula": "YCuGa3", "space_group": "I-4m2", "property": "Bader charges", "method": {"name": "r²SCAN, with Bader's analysis of the density", "program": "our DFT code", "known_error": "In our tests on over 100 crystals, our DFT code's and VASP's mean charges of an element differed by 0.01 e in the median, and by about 0.3 e at most, in perchlorates, where our DFT code's match a calculation with all the electrons."}, "notes": ["Sites are numbered by element in the order of the structure's list, and are given only where an element's atoms differ by 0.05 e or more.", "A Bader charge is not an oxidation state: in a salt it's usually smaller, and in an alloy it also counts how the atoms share the space.", "Our own script averages the atoms' charges, and gives any maximum of the density on a bond between two like atoms of a non-metal or metalloid to those atoms.", "Electrons between the atoms, as in an electride, count as an atom's unless the density has a maximum there."], "values": {"mean_charges_e": {"Y": 1.65, "Cu": -0.36, "Ga": -0.43}, "charges_of_unlike_sites_e": {"Ga1": -0.16, "Ga2": -0.57}, "mean_basin_volumes_Å3": {"Y": 16.4, "Cu": 15.9, "Ga": 18.4}}, "structure": {"cell": {"a": 4.056, "c": 10.64}, "sites": [["Y", "2a", 0, 0, 0], ["Cu", "2c", 0, 0.5, 0.25], ["Ga", "2d", 0, 0.5, 0.75], ["Ga", "4e", 0, 0, 0.386]], "relaxed_in": "r²SCAN", "starting_structure": "a calculated one from the Materials Project"}, "ground_state": {"method": "r²SCAN", "program": "our DFT code", "energy_above_hull_meV_per_atom": 11, "magnetic_order": "none"}, "notes_on_the_results": {"notes": ["The remaining notes are on the crystal's structure and ground state.", "The crystal lies 11 meV per atom above another structure of this formula, one built by analogy with a form of SmCuGa₃, in space group I4mm."]}, "run_times": {"this_property": ["Our DFT code, r²SCAN single point with Bader charges (5 atoms, 972 k-points): 16 s on 4 vCPUs (AMD EPYC)."]}}